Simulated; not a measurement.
{"conductor": "Pt2Si (space group I4/mmm)", "space_group": "I4/mmm (139)", "shape": "a free-standing (001) film with both faces ending in Si", "atoms_in_the_bare_cut's_repeat": "Pt8Si5", "nominal_thickness_nm_at_r²SCAN's_lattice": 1.29, "series": ["The (001) films of Pt2Si (space group I4/mmm) with both faces ending in Si", "Conductors' bare films of about 1.15 nm in thickness"], "about": "The ballistic conductance counts the channels that are open along the current, with the atoms at rest. It's the most that this perfect periodic structure could pass, with ideal contacts, and isn't a resistivity: a real line conducts far less once it's longer than a mean free path, and roughness can scatter its surface's states most.", "method": "Plane-wave PAW DFT in VASP, in r²SCAN, PBEsol, RPBE and PBEsol+SOC, at 450 eV, with the datasets Si and Pt, about 15 Å of vacuum and no dipole correction. The structure is r²SCAN's, and in PBEsol and RPBE it's scaled evenly to that method's own bulk volume, without being relaxed again. PBEsol+SOC adds spin–orbit coupling to PBEsol's converged potential, without further self-consistency. The self-consistent run, which gives the work function, has a Gaussian smearing of 0.06 eV, and k-points that span 60 Å or more. In its fixed potential we took the bands and their slopes at 622 k-points in r²SCAN, on a mesh that is 3 times as fine near the Fermi level. Our own script then continued each level linearly across its cell of that mesh, found the chemical potential at 300 K, and averaged the number of open channels over the electrons' energies. The bulk's values are calculated likewise, along the same direction. The nominal thickness is that of a layer that holds the conductor's atoms at the bulk's mean volume for an atom. The excess energy is at 0 K, over as much of the bulk crystal as its atoms make, with the rest as diamond Si. That is a lower bound, as the conductor may form a richer compound before it can stand beside that element. 1 fΩ m² is 10⁻¹⁵ Ω m², and one quantum is 77.5 µS.", "structure_found_by": "It's a flat cut through the crystal. It keeps r²SCAN's bulk lattice along its plane, in the shortest repeat. PBEsol relaxed all its atoms, both as cut and from a shaken start with no symmetry. The shaken one ended no lower, to within 6 meV, so r²SCAN then relaxed the other. Longer repeats and other packings weren't searched, so it needn't be the lowest form, and a real film might reconstruct or break up. r²SCAN's relaxation has 0.1 eV of smearing, and k-points that span 40 Å or more. With those it also tried a start with parallel moments and one with mixed signs. No moment of 0.1 μB stayed that lowers the cell by 3 meV, so the final runs start with no spin.", "tests": "Our sums gave free electrons' exact conductance within 1% in one, two and three dimensions, but they can miscount at a node or a small gap, usually upwards, unless the mesh there is very fine. Several metals' bulk conductances are within about 1% of those that a second code, our DFT code, gave by another method, and CoSi's and CuAl2's within 3%. A finer mesh moved most tested bulks' by at most about 1%. In seven films, of Cu, Ru, Mo, NiAl, MoP, CoSi and NbAs, a cutoff of 600 eV, 5 Å more vacuum, denser k-points or a finer mesh for the bands moved r²SCAN's conductance by at most 1.1%, its excess energy by 0.4% and its work function by 0.03 eV (0.7%). ", "lab_check": "The conductance hasn't been checked against measurements. The work functions missed our check, on 24 clean faces of ten elements, in films of 1.5 nm or more, against Derry, Kern and Worth's recommended values (as arXiv:1902.07811 quotes them). On average r²SCAN's were 0.28 eV (5.9%) off, PBEsol's 0.20 eV (4.2%) and RPBE's 0.41 eV (8.7%), mostly too low, where our mark was 5%. Their changes between faces were 38 to 43% off, against a mark of 35%, though about 89% had the right sign.", "results": {"r²SCAN": {"ballistic_conductance_along": {"[010]": {"in_quanta_of_2e2_over_h_per_nm_of_width": 6.56, "per_area_of_the_cross_section_per_fOhm_m2": 0.393, "the_bulk's_per_fOhm_m2": 0.497, "over_the_bulk's": 0.791, "quanta_with_the_chemical_potential_shifted_by_eV": {"-0.2": 8.65, "-0.1": 8.01, "+0.1": 6.03, "+0.2": 6.09}, "conductivity_over_the_bulk's_if_all_states_had_one_lifetime": 0.521}, "[110]": {"in_quanta_of_2e2_over_h_per_nm_of_width": 7.22, "per_area_of_the_cross_section_per_fOhm_m2": 0.433, "the_bulk's_per_fOhm_m2": 0.539, "over_the_bulk's": 0.803, "quanta_with_the_chemical_potential_shifted_by_eV": {"-0.2": 8.98, "-0.1": 8.53, "+0.1": 6.81, "+0.2": 6.91}, "conductivity_over_the_bulk's_if_all_states_had_one_lifetime": 0.521}}, "density_of_states_at_the_chemical_potential_per_eV_and_atom_of_the_conductor": 0.268, "the_bulk's_density_of_states": 0.236, "work_function_eV": 5.01, "excess_energy_eV_per_atom": 0.167, "excess_energy_per_nominal_surface_J_m2": 1.11}, "PBEsol": {"lengths_scaled_by": 0.9962, "ballistic_conductance_along": {"[010]": {"in_quanta_of_2e2_over_h_per_nm_of_width": 6.67, "per_area_of_the_cross_section_per_fOhm_m2": 0.402, "the_bulk's_per_fOhm_m2": 0.5, "over_the_bulk's": 0.804, "quanta_with_the_chemical_potential_shifted_by_eV": {"-0.2": 8.42, "-0.1": 8.23, "+0.1": 6.01, "+0.2": 6.13}, "conductivity_over_the_bulk's_if_all_states_had_one_lifetime": 0.511}, "[110]": {"in_quanta_of_2e2_over_h_per_nm_of_width": 7.32, "per_area_of_the_cross_section_per_fOhm_m2": 0.441, "the_bulk's_per_fOhm_m2": 0.541, "over_the_bulk's": 0.814, "quanta_with_the_chemical_potential_shifted_by_eV": {"-0.2": 8.77, "-0.1": 8.77, "+0.1": 6.78, "+0.2": 6.92}, "conductivity_over_the_bulk's_if_all_states_had_one_lifetime": 0.511}}, "density_of_states_at_the_chemical_potential_per_eV_and_atom_of_the_conductor": 0.299, "the_bulk's_density_of_states": 0.248, "work_function_eV": 4.9, "excess_energy_eV_per_atom": 0.17, "excess_energy_per_nominal_surface_J_m2": 1.14}, "RPBE": {"lengths_scaled_by": 1.0118, "ballistic_conductance_along": {"[010]": {"in_quanta_of_2e2_over_h_per_nm_of_width": 6.34, "per_area_of_the_cross_section_per_fOhm_m2": 0.376, "the_bulk's_per_fOhm_m2": 0.489, "over_the_bulk's": 0.77, "quanta_with_the_chemical_potential_shifted_by_eV": {"-0.2": 8.35, "-0.1": 7.72, "+0.1": 6.1, "+0.2": 6.52}, "conductivity_over_the_bulk's_if_all_states_had_one_lifetime": 0.517}, "[110]": {"in_quanta_of_2e2_over_h_per_nm_of_width": 7.07, "per_area_of_the_cross_section_per_fOhm_m2": 0.419, "the_bulk's_per_fOhm_m2": 0.533, "over_the_bulk's": 0.786, "quanta_with_the_chemical_potential_shifted_by_eV": {"-0.2": 8.62, "-0.1": 8.27, "+0.1": 6.91, "+0.2": 7.2}, "conductivity_over_the_bulk's_if_all_states_had_one_lifetime": 0.517}}, "density_of_states_at_the_chemical_potential_per_eV_and_atom_of_the_conductor": 0.26, "the_bulk's_density_of_states": 0.258, "work_function_eV": 4.84, "excess_energy_eV_per_atom": 0.126, "excess_energy_per_nominal_surface_J_m2": 0.82}, "PBEsol+SOC": {"lengths_scaled_by": 0.9962, "ballistic_conductance_along": {"[010]": {"in_quanta_of_2e2_over_h_per_nm_of_width": 6.62, "per_area_of_the_cross_section_per_fOhm_m2": 0.399, "the_bulk's_per_fOhm_m2": 0.48, "over_the_bulk's": 0.83, "quanta_with_the_chemical_potential_shifted_by_eV": {"-0.2": 6.86, "-0.1": 6.38, "+0.1": 5.89, "+0.2": 6.06}, "conductivity_over_the_bulk's_if_all_states_had_one_lifetime": 0.486}, "[110]": {"in_quanta_of_2e2_over_h_per_nm_of_width": 7.17, "per_area_of_the_cross_section_per_fOhm_m2": 0.432, "the_bulk's_per_fOhm_m2": 0.515, "over_the_bulk's": 0.838, "quanta_with_the_chemical_potential_shifted_by_eV": {"-0.2": 7.33, "-0.1": 6.89, "+0.1": 6.55, "+0.2": 6.75}, "conductivity_over_the_bulk's_if_all_states_had_one_lifetime": 0.486}}, "density_of_states_at_the_chemical_potential_per_eV_and_atom_of_the_conductor": 0.346, "the_bulk's_density_of_states": 0.263}}, "agreement_on_the_conductance_per_area": {"[010]": {"range_across_methods_as_percent_of_their_mean": 7, "it_is": "below the bulk's in every method"}, "[110]": {"range_across_methods_as_percent_of_their_mean": 5, "it_is": "below the bulk's in every method"}}, "inside_the_film": {"about": "In r²SCAN. The shares of the conductance along [010] weigh each state by its projections on the atoms' spheres, which favour d orbitals.", "layers": 9, "spacings_of_the_top_layers_in_the_bulk_and_here_A": [[1.49, 1.394], [1.49, 1.522], [1.49, 1.507]], "percent_of_the_conductance_by_layer_from_the_top": [["Si", 6.7], ["Pt2", 20.2], ["Si", 2.0], ["Pt2", 19.9], ["Si", 2.5], ["Pt2", 19.9], ["Si", 2.0], ["Pt2", 20.2], ["Si", 6.7]]}, "structure_in_r²SCAN": {"repeat_A": [[3.9467, 0.0, 0.0], [0.0, 3.9467, 0.0]], "currents'_directions": {"[010]": [1.0, 0.0, 0.0], "[110]": [0.707, -0.707, 0.0]}, "atoms_A": [["Si", 0.0, 0.0, 7.525], ["Pt", 0.0, 1.973, 8.919], ["Pt", 1.973, 0.0, 8.919], ["Si", 1.973, 1.973, 10.441], ["Pt", 1.973, 0.0, 11.947], ["Pt", 0.0, 1.973, 11.947], ["Si", 0.0, 0.0, 13.45], ["Pt", 0.0, 1.973, 14.953], ["Pt", 1.973, 0.0, 14.953], ["Si", 1.973, 1.973, 16.459], ["Pt", 1.973, 0.0, 17.981], ["Pt", 0.0, 1.973, 17.981], ["Si", 0.0, 0.0, 19.375]]}, "run_times": ["r²SCAN relaxation of a bulk crystal, in VASP, 4 runs (2 to 3 atoms): 14 to 104 s each on 16 vCPUs (AMD EPYC, Intel Xeon).", "r²SCAN bands of a bulk crystal, in VASP (3 atoms): 668 s on 32 vCPUs (AMD EPYC).", "PBEsol relaxation of a bulk crystal, in VASP, 4 runs (2 to 3 atoms): 5 to 35 s each on 16 vCPUs (AMD EPYC, Intel Xeon).", "PBEsol bands of a bulk crystal, in VASP (3 atoms): 210 s on 32 vCPUs (AMD EPYC).", "RPBE relaxation of a bulk crystal, in VASP, 4 runs (2 to 3 atoms): 10 to 112 s each on 16 vCPUs (AMD EPYC, Intel Xeon).", "RPBE bands of a bulk crystal, in VASP (3 atoms): 232 s on 32 vCPUs (Intel Xeon).", "PBEsol bands with spin–orbit coupling of a bulk crystal, in VASP (3 atoms): 2,504 s on 32 vCPUs (AMD EPYC).", "PBEsol relaxation of a film, in VASP, 2 runs (13 atoms): 87 to 492 s each on 16 vCPUs (AMD EPYC, Intel Xeon).", "r²SCAN relaxation of a film, in VASP (13 atoms): 863 s on 16 vCPUs (AMD EPYC).", "r²SCAN single point of a film, in VASP, 2 runs (13 atoms): 565 to 1,389 s each on 16 vCPUs (AMD EPYC).", "r²SCAN bands of a film, in VASP (13 atoms): 4,050 s on 16 vCPUs (Intel Xeon).", "r²SCAN single point of a bulk crystal, in VASP, 2 runs (2 to 3 atoms): 27 to 97 s each on 16 vCPUs (AMD EPYC).", "PBEsol bands of a film, in VASP (13 atoms): 3,464 s on 16 vCPUs (AMD EPYC).", "PBEsol single point of a bulk crystal, in VASP, 2 runs (2 to 3 atoms): 9 to 21 s each on 16 vCPUs (AMD EPYC, Intel Xeon).", "RPBE bands of a film, in VASP (13 atoms): 3,454 s on 16 vCPUs (AMD EPYC).", "RPBE single point of a bulk crystal, in VASP, 2 runs (2 to 3 atoms): 9 to 47 s each on 16 vCPUs (AMD EPYC, Intel Xeon).", "PBEsol bands with spin–orbit coupling of a film, in VASP (13 atoms): 8,298 s on 16 vCPUs (AMD EPYC)."]}